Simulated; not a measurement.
{"reaction": "Sn(NH2)2 → Sn(NH2) + NH2", "what": "Loss of NH2 from diamidotin as a radical, in the gas", "ligands": {"NH2": "amido"}, "about": "Each species is calculated as one uncharged molecule in vacuum, in its lowest form found, whatever its form in a real solid, liquid or vapour. Molecules are chosen to fill series, and some have never been made.", "series": ["Loss of NH2 from M(NH2)2 as a radical, in the gas", "Loss of X from SnX2 as a radical, in the gas"], "method": {"program": "The DFT code, in Gaussian basis sets, with all electrons and scalar relativity (X2C).", "structures": "Shapes, conformers and spins were searched with the learned potential OrbMol-v2. The lowest few of each spin were then relaxed in PBE0-D3(BJ), which also gave the harmonic vibrations. That used x2c-TZVPPall on C and H, and the energies' basis on other atoms.", "energies": "Single points on those structures, each with a search for lower electronic states, in x2c-TZVPPall (quadruple zeta from K on) with added diffuse functions, and with no counterpoise correction. Open shells are unrestricted, and so is a singlet where that lowers it. Each species has the spin that is lowest in ωB97M-V, which is the main method. ωB97M(2) is a double hybrid.", "CCSD(T)": "On restricted Hartree–Fock orbitals, in x2c-TZVPPall, plus MP2's change on going to x2c-QZVPPall with added diffuse functions. Hf to Hg instead have cc-pwCVTZ-PP and cc-pwCVQZ-PP, with core potentials. The valence is correlated, with any shells just under it, and the rest is frozen. It isn't extrapolated to a complete basis.", "thermal_terms": "An ideal gas at 1 bar, of rigid rotors with PBE0-D3(BJ)'s unscaled harmonic vibrations. The entropy of modes under about 100 cm⁻¹ is damped by Grimme's formula. Only one conformer counts, so entropies and free energies of floppy molecules are rough. All the methods share these terms, and the spin–orbit shift.", "charges_and_bond_orders": "Intrinsic charges and spin populations come from the DFT code's own form of intrinsic atomic orbitals, and bond orders are Wiberg–Mayer indices in similar orbitals.", "spin_orbit_coupling": "Its shift is that of self-consistent two-component PBE0, in a triple-zeta basis with spin–orbit core potentials on heavy atoms. A light degenerate radical has its first-order lowering instead, and a free F, Cl or Br atom has its hydride's shift plus that lowering (an atom's from the DFT code's built-in PBE atom)."}, "check_against_measurements": "This reaction counts as unchecked, as the check had too few cases like it. On 36 measured main-group bond enthalpies (nearly all to H, halogens or alkyls, and none of them to Ga or In), ωB97M-V is off by a mean of 10 kJ/mol (3.1%), and passes the marks that were set beforehand.", "check_of_the_search": "Of 139 random reactions that were searched again, with 2.5 times the effort and other random starts, 0 of 263 species and 2 of 32 saddles came out over 4 kJ/mol lower. The largest fall in a barrier was 41 kJ/mol (13%). The reaction enthalpies moved by a mean of 0.1 kJ/mol (0.04%). That leaves out 1 whose repeat hadn't ended.", "products_less_reactants": {"enthalpy_at_298_K_kJ_per_mol": {"ωB97M-V": 317.3, "PBE0-D3(BJ)": 307.7, "r²SCAN-D4": 303.2, "ωB97M(2)": 322.0, "CCSD(T)": 313.1}, "agreement": "The 5 values agree on its sign. They span 19 kJ/mol, or 6% of ωB97M-V's.", "its_parts_kJ_per_mol": {"ωB97M-V electronic energy": 332.4, "spin–orbit shift": -2.9, "PBE0-D3(BJ) zero-point energy": -16.0, "heating to 298 K": 3.8}, "PBE0-D3(BJ)_entropy_at_298_K_J_per_mol_K": 145, "ωB97M-V_Gibbs_energy_at_1_bar_kJ_per_mol": {"298 K": 274, "500 K": 245, "700 K": 217}, "D3(BJ)_dispersion's_part_of_PBE0's_value_kJ_per_mol": 5.1}, "the_broken_bond_in_PBE0-D3(BJ)": {"ligand": "NH2", "distances_Å": {"Sn–N": 2.021}, "bond_order": 1.02, "relaxed_force_constant_N_per_m": 298, "ligand's_intrinsic_charge_e": -0.38, "ligand's_Bader_charge_e": -0.57, "electronic_energy_to_part_the_unrelaxed_fragments_kJ_per_mol": 326, "their_relaxation_afterwards_kJ_per_mol": {"the rest": 0, "the ligand": -5}}, "ceilings_on_the_rate": {"method": "A rough ceiling, as no path was searched: the equilibrium constant, times the rate at which the two products would rejoin if every collision of hard spheres 5 Å across did so, and at most kT/h. A barrier to rejoining, a change of spin or the need to line up makes the real rate lower, perhaps by powers of ten. It's the forward rate alone, in the high-pressure limit, so a small molecule at a reactor's pressure can be far slower, and a surface far faster. The rates aren't checked against measurements, and an error of 10 kJ/mol changes one 8-fold at 300 °C. The methods share their entropies, whose error can be tenfold too, and isn't in the spread.", "200 °C": {"log10_of_the_rate_per_s": {"ωB97M-V": -17.5, "PBE0-D3(BJ)": -16.4, "r²SCAN-D4": -15.9, "ωB97M(2)": -18.0, "CCSD(T)": -17.0}, "spread_across_methods_in_powers_of_ten": 2.1, "in_ωB97M-V": {"set_by": "the products' parting", "ΔH_kJ_per_mol": 316, "log10_of_the_prefactor_of_exp(−ΔH/RT)_per_s": 17.4}}, "300 °C": {"log10_of_the_rate_per_s": {"ωB97M-V": -11.4, "PBE0-D3(BJ)": -10.6, "r²SCAN-D4": -10.1, "ωB97M(2)": -11.9, "CCSD(T)": -11.0}, "spread_across_methods_in_powers_of_ten": 1.7, "in_ωB97M-V": {"set_by": "the products' parting", "ΔH_kJ_per_mol": 315, "log10_of_the_prefactor_of_exp(−ΔH/RT)_per_s": 17.3}}, "400 °C": {"log10_of_the_rate_per_s": {"ωB97M-V": -7.2, "PBE0-D3(BJ)": -6.5, "r²SCAN-D4": -6.1, "ωB97M(2)": -7.6, "CCSD(T)": -6.9}, "spread_across_methods_in_powers_of_ten": 1.5, "in_ωB97M-V": {"set_by": "the products' parting", "ΔH_kJ_per_mol": 313, "log10_of_the_prefactor_of_exp(−ΔH/RT)_per_s": 17.1}}}, "species": [{"species": "Sn(NH2)2", "name": "diamidotin", "formula": "H4N2Sn", "spin": "singlet", "spins_tried": ["singlet", "triplet"], "starts_relaxed": {"by the learned potential": 38, "by DFT, until clearly higher": 6}, "in_PBE0-D3(BJ)": {"bonds_to_the_centre": [{"ligand": "NH2", "count": 2, "distances_Å": {"Sn–N": 2.021}, "bond_order": 1.02, "relaxed_force_constant_N_per_m": 298, "ligand's_intrinsic_charge_e": -0.38}], "angles_degrees": {"N–Sn–N": [94]}, "centre's_charge_e": {"intrinsic": 0.75, "Bader": 1.15}, "dipole_moment_D": 0.47, "highest_filled_level_eV": -6.72, "orbital_gap_eV": 5.46, "zero_point_energy_kJ_per_mol": 128.7, "entropy_at_298_K_J_per_mol_K": 312, "strongest_harmonic_infrared_bands_[cm⁻¹,km/mol]": [[247, 343], [582, 60], [603, 124], [700, 50], [3704, 33]], "atoms_Å": "Sn 0.000 0.000 0.000; N -0.736 -0.554 -1.798; H -0.219 -0.453 -2.656; H -1.646 -0.954 -1.968; N -1.660 -0.550 1.013; H -2.493 -0.953 0.612; H -1.749 -0.453 2.011"}}, {"species": "Sn(NH2)", "name": "amidotin", "formula": "H2NSn", "spin": "doublet", "⟨S²⟩_in_ωB97M-V": 0.754, "spins_tried": ["doublet", "quartet"], "starts_relaxed": {"by the learned potential": 34, "by DFT, until clearly higher": 6}, "in_PBE0-D3(BJ)": {"bonds_to_the_centre": [{"ligand": "NH2", "count": 1, "distances_Å": {"Sn–N": 2.016}, "bond_order": 1.17, "relaxed_force_constant_N_per_m": 306, "ligand's_intrinsic_charge_e": -0.32}], "centre's_charge_e": {"intrinsic": 0.32, "Bader": 0.55}, "centre's_intrinsic_spin_population": 1.02, "dipole_moment_D": 0.76, "highest_filled_level_eV": -4.51, "orbital_gap_eV": 2.41, "zero_point_energy_kJ_per_mol": 62.3, "entropy_at_298_K_J_per_mol_K": 262, "strongest_harmonic_infrared_bands_[cm⁻¹,km/mol]": [[390, 185], [608, 91], [1544, 11], [3573, 10], [3682, 35]], "atoms_Å": "Sn 0.000 0.000 0.000; N -0.659 0.064 -1.904; H -0.329 -0.536 -2.645; H -1.362 0.702 -2.245"}}, {"species": "NH2", "name": "aminyl radical", "formula": "H2N", "smiles": "[NH2]", "spin": "doublet", "⟨S²⟩_in_ωB97M-V": 0.753}], "run_times": ["search over shapes, conformers and spins, with the learned potential OrbMol-v2, 3 runs (3 to 7 atoms): 13 to 46 s each on 4 vCPUs (AMD EPYC).", "PBE0-D3(BJ) relaxations and vibrations, in the DFT code, 3 runs (3 to 7 atoms): 11 to 410 s each on 4 vCPUs (AMD EPYC).", "single points in four functionals, with PBE0's charges and bond orders, in the DFT code, 3 runs (3 to 7 atoms): 13 to 67 s each on 4 vCPUs (AMD EPYC).", "PBE0 single points without and with spin–orbit coupling, in the DFT code, 3 runs (3 to 7 atoms): 6 to 15 s each on 4 vCPUs (AMD EPYC).", "CCSD(T) in a triple-zeta basis, and MP2 in a quadruple-zeta one, in the DFT code (7 atoms): 19 s on 8 vCPUs (AMD EPYC).", "CCSD(T) in a triple-zeta basis, and MP2 in a quadruple-zeta one, in the DFT code, 2 runs (3 to 4 atoms): 6 to 26 s each on 4 vCPUs (AMD EPYC).", "PBE0-D3(BJ) single points of the two unrelaxed fragments, in the DFT code (4 atoms): 7 s on 4 vCPUs (AMD EPYC)."]}